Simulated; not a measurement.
{"formula": "MnRh2Ga3", "space_group": "P4/mmm", "property": "electric field gradients and quadrupole couplings", "method": {"name": "r²SCAN", "program": "dft", "known_error": "In our tests on 74 crystals, none a known magnet or with a U, 83 quadrupole couplings lay typically 10% from the measured ones, but small ones can be far off, and in four salts with nearly degenerate d orbitals Fe's Mössbauer splittings were mostly 1.6 to 3 times too large."}, "notes": ["The gradients are for atoms at rest. Vzz is the tensor's principal value of largest size. A coupling is the size of eQVzz/h, for the isotope's tabulated quadrupole moment Q (Stone, IAEA, INDC(NDS)-0833, 2021). A site's number counts its element's sites in the structure's order.", "The gradients are those of the magnetic state, whose order, uneven filling of the orbitals or slight distortion can give a site a gradient or an asymmetry that the structure's symmetry forbids. Where it makes a site's atoms differ, the largest is given. An NQR line leaves out the hyperfine field of that order, which would split it.", "The remaining notes are on the crystal's structure and ground state.", "r²SCAN can give a metal moments that are too large, or that the real one lacks, and can choose the wrong order."], "caution": "Some of these results are doubtful; see the notes after them.", "structure": {"cell": {"a": 2.938, "c": 9.516}, "sites": [["Mn", "1a", 0, 0, 0], ["Rh", "2g", 0, 0, 0.3382], ["Ga", "1d", 0.5, 0.5, 0.5], ["Ga", "2h", 0.5, 0.5, 0.1731]], "relaxed_in": "r²SCAN", "starting_structure": "a calculated one from the Alexandria database"}, "values": {"sites": {"Mn": {"Vzz_1e21_V_per_m2": 3.37, "asymmetry": 0.0, "isotope": "55Mn", "quadrupole_coupling_size_MHz": 26.9, "highest_NQR_line_MHz": 8.07}, "Rh": {"Vzz_1e21_V_per_m2": 3.19, "asymmetry": 0.0}, "Ga1": {"Vzz_1e21_V_per_m2": -0.65, "asymmetry": 0.0, "Vzz_axis": "along c", "isotope": "69Ga", "quadrupole_coupling_size_MHz": 2.69, "highest_NQR_line_MHz": 1.35}, "Ga2": {"Vzz_1e21_V_per_m2": -1.92, "asymmetry": 0.0, "Vzz_axis": "along c", "isotope": "69Ga", "quadrupole_coupling_size_MHz": 7.94, "highest_NQR_line_MHz": 3.97}}}, "ground_state": {"method": "r²SCAN", "program": "dft", "energy_above_hull_meV_per_atom": 50, "magnetic_order": "antiferromagnetic"}, "notes_on_the_results": {"notes": ["By Löwdin's projections, Ga1's p orbital along the axis of Vzz holds 0.73 electrons, and the two across it 0.71 each on average; Ga2's p orbital along the axis of Vzz holds 0.82 electrons, and the two across it 0.77 each on average. These counts move charge from anions to cations, so they compare only between sites with like neighbours, and to about 0.03 electron. In our tests an imbalance of under 0.2 electron followed the gradient poorly.", "At Mn and Rh, a coarser mesh of k-points may change the gradient by up to a quarter, or by 0.04 × 10²¹ V/m² where it is small."]}, "run_times": {"this_property": ["r²SCAN single point with electric field gradients, 2 runs (12 atoms, spin-polarised): 15 s (576 k-points) and 23 s (1,156 k-points) on 16 vCPUs (AMD EPYC).", "r²SCAN single point (12 atoms, 576 k-points, spin-polarised): 19 s on 16 vCPUs (AMD EPYC).", "Together these used 15 vCPU-minutes."]}}